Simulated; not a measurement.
{"formula": "Ba2DyCu3O7", "space_group": "Pmmm", "property": "electric field gradients and quadrupole couplings", "method": {"name": "r²SCAN", "program": "our DFT code", "known_error": "In our tests on 74 crystals, none a known magnet or with a U, 83 quadrupole couplings lay typically 10% from the measured ones, but small ones can be far off, and in four salts with nearly degenerate d orbitals Fe's Mössbauer splittings were mostly 1.6 to 3 times too large."}, "notes": ["The gradients are for atoms at rest. Vzz is the tensor's principal value of largest size. A coupling is the size of eQVzz/h, for the isotope's tabulated quadrupole moment Q (Stone, IAEA, INDC(NDS)-0833, 2021). A site's number counts its element's sites in the structure's order.", "The gradients are those of the magnetic state, whose order, uneven filling of the orbitals or slight distortion can give a site a gradient or an asymmetry that the structure's symmetry forbids. Where it makes a site's atoms differ, the largest is given. An NQR line leaves out the hyperfine field of that order, which would split it.", "In our tests on five metals of lanthanides with 4f in the core, each relaxed in both codes, our DFT code's and VASP's gradients at atoms other than the lanthanide and Pt differed by up to a quarter, and small ones and their asymmetries by more.", "Any hyperfine field from the 4f moments of Dy is left out.", "The remaining notes are on the crystal's structure and ground state.", "Dy is calculated as trivalent, with its 4f electrons held in the core, so their moment and levels are left out. Its PAW file is pslibrary's, regenerated with an added f projector that was set by agreement with VASP.", "Without a U, r²SCAN can turn an insulating oxide or halide with moments into a metal.", "r²SCAN can give a metal moments that are too large, or that the real one lacks, and can choose the wrong order."], "caution": "Some of these results are doubtful; see the notes after them.", "values": {"sites": {"Ba": {"Vzz_1e21_V_per_m2": 10.6, "asymmetry": 0.97, "isotope": "137Ba", "quadrupole_coupling_size_MHz": 60.3, "highest_NQR_line_MHz": 34.5}, "Dy": {"Vzz_1e21_V_per_m2": null}, "Cu1": {"Vzz_1e21_V_per_m2": 6.79, "asymmetry": 0.66, "Vzz_axis": "along b (towards a neighbouring O)", "isotope": "63Cu", "quadrupole_coupling_size_MHz": 36.1, "highest_NQR_line_MHz": 19.3}, "Cu2": {"Vzz_1e21_V_per_m2": -8.03, "asymmetry": 0.02, "Vzz_axis": "along c", "isotope": "63Cu", "quadrupole_coupling_size_MHz": 42.7, "highest_NQR_line_MHz": 21.4}, "O1": {"Vzz_1e21_V_per_m2": 18.8, "asymmetry": 0.42, "isotope": "17O", "quadrupole_coupling_size_MHz": 11.6, "highest_NQR_line_MHz": 3.37}, "O2": {"Vzz_1e21_V_per_m2": 11.9, "asymmetry": 0.23, "isotope": "17O", "quadrupole_coupling_size_MHz": 7.37, "highest_NQR_line_MHz": 2.19}, "O3": {"Vzz_1e21_V_per_m2": 12.1, "asymmetry": 0.21, "isotope": "17O", "quadrupole_coupling_size_MHz": 7.46, "highest_NQR_line_MHz": 2.22}, "O4": {"Vzz_1e21_V_per_m2": 12.8, "asymmetry": 0.29, "isotope": "17O", "quadrupole_coupling_size_MHz": 7.94, "highest_NQR_line_MHz": 2.34}}}, "structure": {"cell": {"a": 3.818, "b": 3.866, "c": 11.631}, "sites": [["Ba", "2q", 0, 0, 0.3178], ["Dy", "1a", 0, 0, 0], ["Cu", "1h", 0.5, 0.5, 0.5], ["Cu", "2t", 0.5, 0.5, 0.1449], ["O", "1d", 0.5, 0, 0.5], ["O", "2r", 0, 0.5, 0.1218], ["O", "2s", 0.5, 0, 0.1221], ["O", "2t", 0.5, 0.5, 0.341]], "relaxed_in": "r²SCAN", "starting_structure": "a calculated one from the Materials Project"}, "ground_state": {"method": "r²SCAN", "program": "our DFT code", "energy_above_hull_meV_per_atom": 9, "magnetic_order_without_4f_moments": "antiferromagnetic"}, "notes_on_the_results": {"notes": ["In 10²¹ V/m², Vzz comes out as −4.14 (asymmetry 0.85) at Dy. That isn't given as a value, since the 4f electrons are frozen as a round shell, which leaves out their own gradient.", "By Löwdin's projections, Cu1's d orbitals hold 9.26 electrons, and dxy + dx²−y² − (dxz + dyz)/2 − dz² is +0.23, with z along the axis of Vzz; Cu2's d orbitals hold 9.31 electrons, and dxy + dx²−y² − (dxz + dyz)/2 − dz² is −0.46, with z along the axis of Vzz. These counts move charge from anions to cations, so they compare only between sites with like neighbours, and to about 0.03 electron. A positive imbalance makes Vzz more positive, but uneven p orbitals, which aren't counted, often outweigh it.", "At Ba, O1, O2, O3 and O4, a coarser mesh of k-points may change the gradient by up to a quarter, or by 0.04 × 10²¹ V/m² where it is small.", "Where the asymmetry is near 1, Vzz's sign and axis say little."]}, "run_times": {"this_property": ["Our DFT code, r²SCAN single point with electric field gradients, 2 runs (26 atoms, spin-polarised): 39 s (144 k-points) and 79 s (384 k-points) on 16 vCPUs (AMD EPYC).", "Our DFT code, r²SCAN single point (26 atoms, 243 k-points, spin-polarised): 77 s on 16 vCPUs (AMD EPYC).", "Together these used 52 vCPU-minutes."]}}